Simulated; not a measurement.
{"material": "amorphous Al₀.₉Ta₀.₁O₁.₆ on monolayer MoS₂", "family": "amorphous insulators on monolayer channels", "design": {"channel": "MoS2", "host": "Al", "guest": "Ta", "share": 0.1, "nitrogen": 0}, "what": "one cell of amorphous Al₀.₉Ta₀.₁O₁.₆", "formula": "Al41Ta5O74", "method": "Quenched from the melt with the learned potential PET-MAD, which also gave the vibrations, and relaxed with its cell in r²SCAN (our DFT code). The gap with vibrations is from one snapshot, so its difference from the gap at rest is noisy. A gap is at Γ. It passes over one filled level for every 20 anions, and up to as many empty ones that are spread over fewer than ten atoms. The number of empty levels that are passed over is 3 in r²SCAN, 2 in HSE06, and in dielectric-dependent PBE0 2 at rest and 4 in the snapshot. So those four gaps may not all end on the same level. With 2 empty levels passed over in each, and the same filled ones, the gaps would be 4.51, 5.67, 7.27 and 6.77 eV. Our DFT code is version 0.2.0, and VASP is version 6.6.1, in our patched build r10. PET-MAD gives forces in two ways, as the gradient of its energy and by a quicker direct prediction, which needn't agree with it. This cell was quenched with the gradient, and the glasses in the method's own check against measurements with the direct forces. The optical permittivity is from r²SCAN in VASP.", "check_against_measurements": {"summary": "This method failed its check, against 20 barriers for holes by photoemission on MoS₂ and WS₂ of one or more layers. A change of insulator was 1.31 eV off (root mean square), where 0.5 was allowed and predicting no change gives 1.28. The values were 1.0 eV off, and the worst, one each of TiO₂ and ZnO, 2.5 eV. Three changes of channel on silica were 0.95 eV off, against 0.57. Six conduction edges by internal photoemission were from 0.4 eV too low to 1.4 eV too high. These figures are from before hydrogen was tethered to the anions in the melt. The channel's gap, which the barrier for electrons subtracts, is unchecked, as are the density, the permittivity and the bonds.", "properties": {}}, "caveats": ["By our own rule, a cell is partly crystallised if its cations' strongest Bragg peak is over half a perfect crystal's. Glassy ones have 0.15 to 0.4 of it, and some lie between.", "The hybrid's gaps of these glasses can miss those of real films by about 2 eV either way. Silica's is 9.9 eV against a measured 8.9 (Afanas'ev and Stesmans, 2000)."], "quench_ps": 13.8, "partly_crystallised": false, "density_g_cm3": 3.9, "optical_permittivity_zz": 2.992, "gap_ev": {"r2scan": 4.521, "hse06": 5.666, "dielectric_dependent_pbe0": 7.265, "dielectric_dependent_pbe0_with_vibrations": 6.97}, "cations": {"Al": {"anions_around": 4.585, "median_bond_angstrom": 1.817}, "Ta": {"anions_around": 6.4, "median_bond_angstrom": 1.997}}, "largest_force_left_ev_angstrom": 0.02, "structure_from_learned_potential": {"lattice_angstrom": [[11.123, 0.0, 0.0], [0.0, 11.123, 0.0], [0.0, 0.0, 11.123]], "sites_fractional": [["O", 0.8398, 0.0334, 0.1932], ["Al", 0.0302, 0.4631, 0.627], ["Al", 0.182, 0.4135, 0.0998], ["Al", 0.4767, 0.9556, 0.1362], ["Ta", 0.674, 0.5606, 0.9833], ["O", 0.2482, 0.8101, 0.3156], ["O", 0.2144, 0.2744, 0.7451], ["O", 0.3396, 0.0507, 0.7761], ["O", 0.4116, 0.7877, 0.1416], ["Al", 0.4585, 0.5744, 0.8013], ["O", 0.9269, 0.8226, 0.5316], ["Al", 0.864, 0.6768, 0.1268], ["O", 0.5526, 0.2951, 0.1529], ["O", 0.8477, 0.6336, 0.9785], ["Al", 0.5885, 0.0012, 0.4242], ["Al", 0.6015, 0.0021, 0.9347], ["O", 0.8453, 0.2434, 0.0221], ["Al", 0.0042, 0.1893, 0.998], ["O", 0.3485, 0.0204, 0.5672], ["Al", 0.678, 0.2206, 0.0779], ["O", 0.8177, 0.9651, 0.7258], ["O", 0.3442, 0.4754, 0.0983], ["O", 0.9641, 0.0318, 0.9907], ["O", 0.8518, 0.6751, 0.7286], ["O", 0.1741, 0.8799, 0.5329], ["O", 0.5992, 0.0761, 0.0764], ["Al", 0.7935, 0.1113, 0.3231], ["O", 0.4232, 0.3249, 0.34], ["Al", 0.5274, 0.3097, 0.8537], ["O", 0.5444, 0.469, 0.887], ["O", 0.7778, 0.2191, 0.7174], ["O", 0.4602, 0.9958, 0.3038], ["Al", 0.2824, 0.5713, 0.5602], ["O", 0.5475, 0.6167, 0.6758], ["O", 0.0336, 0.3383, 0.0878], ["O", 0.657, 0.2588, 0.9219], ["O", 0.973, 0.2358, 0.846], ["O", 0.402, 0.2743, 0.9511], ["Al", 0.3716, 0.6311, 0.0637], ["Al", 0.1953, 0.6355, 0.2871], ["O", 0.2934, 0.3987, 0.5367], ["O", 0.1928, 0.4195, 0.9371], ["Ta", 0.8767, 0.3708, 0.1582], ["Al", 0.1634, 0.5266, 0.8145], ["Al", 0.058, 0.8293, 0.4297], ["O", 0.7364, 0.9403, 0.3983], ["Al", 0.4754, 0.0248, 0.685], ["Al", 0.3941, 0.8336, 0.8577], ["Al", 0.5912, 0.2976, 0.3116], ["O", 0.2806, 0.5582, 0.3989], ["O", 0.9739, 0.4842, 0.4883], ["O", 0.1171, 0.8644, 0.064], ["O", 0.1493, 0.5648, 0.6464], ["Al", 0.7551, 0.9256, 0.1191], ["O", 0.4727, 0.2832, 0.711], ["O", 0.5897, 0.0644, 0.7955], ["Al", 0.2225, 0.1222, 0.1187], ["Al", 0.8985, 0.8263, 0.6882], ["O", 0.9326, 0.5541, 0.1947], ["O", 0.2306, 0.8505, 0.8234], ["O", 0.6393, 0.1498, 0.3687], ["O", 0.7883, 0.4607, 0.8556], ["Al", 0.9133, 0.5745, 0.8471], ["Al", 0.2515, 0.2738, 0.8988], ["O", 0.5304, 0.6093, 0.0746], ["Al", 0.7096, 0.0854, 0.689], ["Al", 0.4124, 0.3339, 0.102], ["O", 0.058, 0.6814, 0.3612], ["O", 0.0277, 0.9386, 0.319], ["O", 0.5546, 0.6748, 0.3361], ["O", 0.0928, 0.0642, 0.6911], ["Ta", 0.2687, 0.3782, 0.3623], ["O", 0.6178, 0.8711, 0.1663], ["Al", 0.8801, 0.9658, 0.8781], ["O", 0.3124, 0.9934, 0.1257], ["Al", 0.1037, 0.8007, 0.915], ["Al", 0.9847, 0.3091, 0.4422], ["O", 0.9845, 0.8558, 0.8224], ["Ta", 0.2243, 0.9662, 0.6846], ["O", 0.7134, 0.6493, 0.1669], ["O", 0.7454, 0.9363, 0.9568], ["O", 0.1693, 0.165, 0.9736], ["Al", 0.9413, 0.5651, 0.3583], ["O", 0.1634, 0.4724, 0.2474], ["Al", 0.3388, 0.3467, 0.6758], ["Al", 0.5605, 0.7258, 0.1891], ["O", 0.8056, 0.6547, 0.3901], ["Al", 0.5008, 0.7592, 0.5896], ["O", 0.33, 0.4923, 0.7509], ["Al", 0.2537, 0.8366, 0.1514], ["O", 0.3802, 0.6771, 0.902], ["O", 0.0219, 0.3035, 0.5987], ["O", 0.2279, 0.6713, 0.133], ["O", 0.8866, 0.8291, 0.1316], ["Al", 0.0766, 0.0978, 0.3397], ["O", 0.2307, 0.0587, 0.3636], ["O", 0.7385, 0.4376, 0.0884], ["Al", 0.0632, 0.217, 0.7208], ["O", 0.47, 0.8597, 0.72], ["O", 0.6587, 0.4312, 0.353], ["O", 0.4735, 0.9173, 0.9646], ["O", 0.355, 0.7025, 0.5819], ["Al", 0.7775, 0.8004, 0.4624], ["O", 0.009, 0.4666, 0.7805], ["O", 0.7632, 0.2473, 0.2219], ["Al", 0.8085, 0.2948, 0.8535], ["O", 0.648, 0.686, 0.8686], ["O", 0.6817, 0.7725, 0.5891], ["Al", 0.9905, 0.9588, 0.1484], ["O", 0.4909, 0.8715, 0.474], ["O", 0.2715, 0.2728, 0.1603], ["O", 0.5975, 0.0511, 0.5797], ["Al", 0.6905, 0.675, 0.7165], ["O", 0.914, 0.3823, 0.3212], ["Ta", 0.3323, 0.934, 0.4092], ["Al", 0.675, 0.5798, 0.3253], ["O", 0.1348, 0.2693, 0.3851], ["O", 0.0829, 0.6459, 0.8893], ["O", 0.9331, 0.1567, 0.3997], ["O", 0.0756, 0.1052, 0.1772]]}, "structure_after_r2scan": {"lattice_angstrom": [[11.285, -0.173, 0.039], [-0.173, 10.719, -0.085], [0.039, -0.085, 11.251]], "sites_fractional": [["O", 0.8434, 0.0223, 0.2047], ["Al", 0.0247, 0.4471, 0.6359], ["Al", 0.1909, 0.4089, 0.1003], ["Al", 0.4839, 0.9593, 0.1303], ["Ta", 0.6646, 0.5543, 0.9802], ["O", 0.2585, 0.8075, 0.3104], ["O", 0.2168, 0.2551, 0.7553], ["O", 0.3378, 0.0402, 0.7903], ["O", 0.4174, 0.7892, 0.1375], ["Al", 0.4716, 0.5753, 0.8009], ["O", 0.9231, 0.8292, 0.5377], ["Al", 0.8571, 0.6763, 0.1237], ["O", 0.5427, 0.3105, 0.1663], ["O", 0.8242, 0.6402, 0.9765], ["Al", 0.59, 0.0076, 0.4291], ["Al", 0.6071, 0.0229, 0.9365], ["O", 0.8968, 0.3088, 0.9716], ["Al", 0.0234, 0.2034, 0.9802], ["O", 0.3508, 0.0158, 0.5719], ["Al", 0.6631, 0.2445, 0.0889], ["O", 0.8164, 0.9892, 0.7225], ["O", 0.3463, 0.4673, 0.0756], ["O", 0.9628, 0.0503, 0.0132], ["O", 0.8389, 0.6974, 0.7319], ["O", 0.1711, 0.8521, 0.5222], ["O", 0.5892, 0.0916, 0.0807], ["Al", 0.7938, 0.1034, 0.3271], ["O", 0.4208, 0.319, 0.3667], ["Al", 0.5373, 0.2788, 0.8455], ["O", 0.5369, 0.4489, 0.8809], ["O", 0.7686, 0.247, 0.7148], ["O", 0.467, 0.0015, 0.3045], ["Al", 0.2825, 0.5712, 0.5928], ["O", 0.5423, 0.6262, 0.6642], ["O", 0.0493, 0.3151, 0.1137], ["O", 0.6689, 0.2591, 0.9312], ["O", 0.9842, 0.1585, 0.8245], ["O", 0.4139, 0.241, 0.9475], ["Al", 0.3717, 0.6298, 0.0559], ["Al", 0.204, 0.6351, 0.2975], ["O", 0.2683, 0.3758, 0.5453], ["O", 0.1611, 0.4365, 0.9493], ["Ta", 0.8905, 0.3741, 0.1455], ["Al", 0.1163, 0.5258, 0.8376], ["Al", 0.046, 0.8204, 0.4325], ["O", 0.7354, 0.949, 0.4049], ["Al", 0.4691, 0.0568, 0.6883], ["Al", 0.3949, 0.8415, 0.8597], ["Al", 0.5735, 0.3032, 0.3257], ["O", 0.2743, 0.5602, 0.4275], ["O", 0.9697, 0.478, 0.4993], ["O", 0.1225, 0.8684, 0.0641], ["O", 0.1469, 0.5469, 0.6777], ["Al", 0.766, 0.9307, 0.1035], ["O", 0.4547, 0.2463, 0.7099], ["O", 0.5863, 0.0926, 0.7994], ["Al", 0.2248, 0.1187, 0.1231], ["Al", 0.8951, 0.8503, 0.6931], ["O", 0.9325, 0.5561, 0.1861], ["O", 0.2287, 0.8384, 0.8275], ["O", 0.6454, 0.1591, 0.3626], ["O", 0.7598, 0.4828, 0.8362], ["Al", 0.8909, 0.5928, 0.8411], ["Al", 0.2901, 0.1712, 0.8687], ["O", 0.5285, 0.6058, 0.0719], ["Al", 0.7084, 0.1013, 0.6872], ["Al", 0.4116, 0.3249, 0.0882], ["O", 0.0591, 0.6708, 0.3618], ["O", 0.024, 0.93, 0.3251], ["O", 0.553, 0.6751, 0.331], ["O", 0.1204, 0.0284, 0.6682], ["Ta", 0.2669, 0.3736, 0.3757], ["O", 0.6267, 0.8741, 0.1512], ["Al", 0.8973, 0.0167, 0.872], ["O", 0.3213, 0.9948, 0.1289], ["Al", 0.0919, 0.8163, 0.9152], ["Al", 0.9812, 0.3082, 0.4426], ["O", 0.9826, 0.8839, 0.8239], ["Ta", 0.2414, 0.9157, 0.6656], ["O", 0.712, 0.6453, 0.1728], ["O", 0.7538, 0.9726, 0.9494], ["O", 0.1802, 0.1544, 0.9762], ["Al", 0.9381, 0.555, 0.3607], ["O", 0.1856, 0.4711, 0.2523], ["Al", 0.3327, 0.3361, 0.6776], ["Al", 0.5632, 0.7262, 0.1855], ["O", 0.808, 0.6574, 0.3912], ["Al", 0.4953, 0.7717, 0.5969], ["O", 0.3604, 0.4925, 0.7167], ["Al", 0.2575, 0.8348, 0.1469], ["O", 0.384, 0.6769, 0.899], ["O", 0.0262, 0.2847, 0.6006], ["O", 0.2332, 0.6659, 0.1354], ["O", 0.8921, 0.83, 0.112], ["Al", 0.0776, 0.0943, 0.3488], ["O", 0.2308, 0.059, 0.3811], ["O", 0.7367, 0.4278, 0.0773], ["Al", 0.0793, 0.1809, 0.7045], ["O", 0.4692, 0.877, 0.7224], ["O", 0.6635, 0.4302, 0.3573], ["O", 0.4821, 0.9257, 0.962], ["O", 0.3356, 0.7287, 0.6102], ["Al", 0.7775, 0.8066, 0.4679], ["O", 0.9716, 0.461, 0.782], ["O", 0.7852, 0.2392, 0.1898], ["Al", 0.7997, 0.3242, 0.8474], ["O", 0.6234, 0.6785, 0.8608], ["O", 0.679, 0.7872, 0.59], ["Al", 0.9928, 0.9628, 0.1524], ["O", 0.4903, 0.8724, 0.4736], ["O", 0.2823, 0.2682, 0.1654], ["O", 0.5945, 0.0673, 0.5817], ["Al", 0.6824, 0.6855, 0.7134], ["O", 0.9208, 0.3864, 0.317], ["Ta", 0.339, 0.9373, 0.4015], ["Al", 0.675, 0.5837, 0.3254], ["O", 0.1266, 0.2662, 0.3832], ["O", 0.0429, 0.6597, 0.8872], ["O", 0.9286, 0.1524, 0.4031], ["O", 0.0918, 0.0928, 0.1936]]}, "run_times": ["r²SCAN and HSE06 on the channel in our DFT code, 2 runs (3 to 12 atoms): 8 to 30 s each on 16 vCPUs (AMD EPYC, Intel Xeon).", "melt and quench of the film with PET-MAD, 16 runs (142 atoms): 1,902 to 4,614 s each on 4 vCPUs (AMD EPYC).", "relaxation of the sheet on the film with PET-MAD and D3, 16 runs (178 atoms): 431 to 839 s each on 4 vCPUs (AMD EPYC).", "r²SCAN+rVV10 relaxation of the stack in our DFT code, 16 runs (178 atoms): 46 to 203 s each on 16 vCPUs (AMD EPYC, Intel Xeon).", "melt, quench and vibrations of the glass with PET-MAD, on its energy's gradient, 6 runs (120 atoms): 2,343 to 4,882 s each on 4 vCPUs (AMD EPYC, Intel Xeon).", "r²SCAN relaxation of the glass in our DFT code, 6 runs (120 atoms): 90 to 386 s each on 16 vCPUs (AMD EPYC, Intel Xeon).", "levels of the glass in our DFT code, once with HSE06 and twice with dielectric-dependent PBE0, 6 runs (120 atoms): 142 to 368 s each on 16 vCPUs (AMD EPYC)."]}